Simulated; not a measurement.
{"material": "amorphous SiO₂/largely crystalline HfO₂ with an oxide layer of 50% Po and 50% Th", "family": "dipole layers between amorphous silica and largely crystalline hafnia", "design": {"dopant": "Th", "codopant": "Po", "share": 50}, "added_cations_1e14_per_cm2": {"Po": 3.63, "Th": 3.63}, "method": "Learned potentials made this structure. NEP89 quenched the two films, and PET-MAD relaxed them, and then, with every mass set to 25 u, melted the middle of the stack at 5000 K, held it at 3200 K for 4.5 ps, cooled it to 1400 K in 9 ps and then to 100 K, and relaxed it. r²SCAN at 500 eV (PAW, Γ point, dipole correction) then relaxed it for up to 12 steps, towards 0.12 eV/Å. Atoms tagged 0 stayed where the potentials put them, and those tagged 2 moved as one body. The undoped stacks' and crystalline oxides' values were calculated beforehand in the DFT code, with the same PAW files. A threshold shift is the vacuum step of a blank, which is the same stack with a layer of HfO₂, less this stack's.", "check_against_measurements": "This method missed its check: for six elements, differences between mean shifts were 0.32 V off, where 0.25 was allowed and predicting no change gives 0.44. That supports a large change's direction, and not its size. The other quantities are unchecked. No measured shift was compared for Po. No measured shift was compared for Th.", "limits": "There is no silicon channel, gate metal or fixed charge, and the layer was put at the interface by hand. The potentials have no explicit long-range electrostatics. PET-MAD's energies favour large dipoles more than r²SCAN's do, so it probably exaggerates differences between layers. The slab's free faces can set its gap. The melt's height is fixed by an assumed volume for each oxide, which the added thickness mostly repeats.", "note": "This is one small glass. Its step scatters from glass to glass by 0.6 to 1.2 V, depending on the layer, so only the mean of many is a prediction. A state's shares are as the DFT code divides it among the atoms, and another division would give other shares.", "zero_of_the_shifts": "The blank only adds HfO₂ to HfO₂, which should shift nothing, yet its vacuum step lies 0.26 ± 0.05 V from that of the stack with no layer, for an unknown cause. So the zero of these shifts is unsure by about that much, and those from the blank were mostly more negative than the measured ones.", "threshold_shift_of_all_cells_V": {"mean": -0.834, "standard_error": 0.07, "cells": 127, "mean_from_the_stack_with_no_layer": -0.569}, "r2SCAN": {"vacuum_step_hafnia_less_silica_eV": -0.925, "slab_gap_eV": 3.505, "highest_filled_state_shares": {"O": 0.91, "Si": 0.0, "Hf": 0.04, "Po": 0.04, "Th": 0.01}, "lowest_empty_state_shares": {"O": 0.48, "Si": 0.03, "Hf": 0.01, "Po": 0.46, "Th": 0.02}, "threshold_shift_V": 0.041, "largest_force_left_eV_per_angstrom": 0.136, "dopants": {"Po": {"effective_coordination_number": 4.07, "oxygen_bond_angstrom": 2.1, "share_of_its_oxygens_on_Si": 0.24, "share_of_its_oxygens_on_Hf": 0.53}, "Th": {"effective_coordination_number": 5.64, "oxygen_bond_angstrom": 2.351, "share_of_its_oxygens_on_Si": 0.33, "share_of_its_oxygens_on_Hf": 0.58}}, "Si_O_Si_bridges": 41, "oxygens_on_one_Si": 14, "O_O_bonds": 0}, "structure_from_the_learned_potentials": {"cell_angstrom": [10.5, 10.5, 30.0], "elements": "O Si O O O O Si O O O Si O O Si O O Si Si Si O O Si O O O Si Si O Si O O O Si O O Si Si O O Si O Si O Si O O O O Si Si O O Si O O Si O O Si O O O O O O O Si O O O Si O O O Hf O O O O O Hf O O Hf O O Hf O O O Hf O O O Hf O O O Hf O Hf O O O O O O O O O O O Hf O O Hf Hf Hf O O Hf O O Hf Hf Hf Hf Hf Hf Hf O O O Hf Hf Hf O O O O O O Hf O Po O Th O O Po O O Th Po O O Po O O O O Th O O Th O O O", "tags": "010010001011001101110100101100110100100110001000000100100001011101101111112212221112112212212112212111222112122222112122222121222111111121111212111111111111111111111111", "positions_angstrom": [[7.891, 5.193, 6.491], [9.392, 1.86, 10.38], [6.822, 0.282, 8.221], [1.609, 0.13, 8.171], [1.784, 1.151, 10.445], [0.536, 1.276, 6.05], [8.693, 3.921, 7.155], [8.406, 7.182, 8.192], [6.682, 8.038, 14.43], [0.491, 7.145, 8.084], [10.19, 4.639, 9.7], [7.846, 1.935, 10.016], [2.058, 3.404, 5.541], [9.74, 7.282, 9.131], [1.248, 5.004, 9.221], [7.103, 9.177, 10.187], [4.563, 2.6, 8.43], [7.643, 7.392, 15.548], [9.634, 5.412, 15.726], [9.733, 6.102, 10.25], [5.439, 8.671, 7.924], [9.855, 9.456, 11.389], [3.94, 5.146, 5.402], [1.858, 6.798, 5.812], [5.602, 5.866, 13.394], [4.308, 0.776, 6.101], [5.208, 4.302, 13.491], [0.837, 9.349, 11.986], [6.03, 9.64, 9.074], [7.02, 7.79, 6.018], [8.569, 8.882, 12.22], [3.89, 4.072, 14.402], [7.302, 1.797, 8.487], [9.869, 8.718, 9.913], [4.41, 7.724, 5.656], [0.564, 7.515, 6.488], [5.471, 7.467, 13.532], [9.622, 7.086, 5.86], [4.414, 2.258, 5.352], [3.699, 3.763, 10.987], [3.125, 0.442, 12.653], [1.221, 1.483, 8.974], [6.127, 2.892, 8.527], [3.434, 6.524, 6.138], [6.566, 3.533, 14.016], [3.928, 3.719, 7.475], [5.436, 10.142, 5.744], [4.317, 1.161, 7.692], [8.194, 6.815, 6.612], [3.628, 3.622, 5.886], [8.135, 2.38, 7.203], [0.448, 4.783, 14.987], [0.884, 2.815, 6.47], [3.536, 6.479, 7.748], [10.102, 1.428, 9.008], [1.424, 10.497, 6.549], [8.848, 4.271, 8.716], [2.868, 0.084, 5.813], [5.616, 8.594, 6.307], [10.087, 3.335, 10.751], [0.703, 9.109, 6.231], [4.973, 3.791, 11.969], [8.734, 6.423, 14.81], [4.712, 10.041, 9.942], [10.112, 3.799, 6.382], [3.898, 2.588, 9.889], [2.648, 6.04, 9.174], [1.507, 2.741, 7.986], [2.473, 7.448, 9.96], [5.75, 8.266, 12.131], [7.018, 9.288, 11.815], [3.614, 5.142, 10.147], [3.009, 5.667, 16.625], [1.285, 8.74, 18.768], [10.174, 0.643, 23.118], [8.427, 10.027, 22.832], [10.168, 0.957, 20.997], [6.675, 9.705, 24.643], [8.425, 7.304, 22.639], [8.422, 2.054, 22.632], [1.509, 7.37, 20.5], [6.468, 3.252, 19.976], [6.804, 1.624, 16.454], [4.924, 8.558, 24.221], [10.458, 3.43, 20.556], [9.002, 8.513, 18.69], [1.423, 8.559, 24.224], [1.423, 4.781, 22.834], [6.633, 0.942, 21.053], [4.923, 10.028, 22.829], [8.423, 3.305, 24.218], [4.787, 3.585, 17.508], [8.424, 4.779, 22.832], [4.946, 5.808, 18.966], [8.371, 7.409, 20.5], [3.175, 2.012, 24.588], [3.178, 7.264, 24.596], [10.189, 6.114, 20.838], [6.674, 5.892, 23.123], [3.199, 3.286, 20.021], [10.369, 8.39, 16.957], [1.415, 0.947, 19.047], [4.922, 4.78, 22.833], [6.67, 7.264, 24.591], [6.673, 2.013, 24.586], [8.661, 3.238, 18.789], [3.141, 8.637, 20.699], [4.92, 7.305, 22.636], [3.218, 6.154, 21.055], [4.922, 2.054, 22.632], [10.17, 2.011, 24.591], [1.423, 10.029, 22.831], [3.173, 0.643, 23.117], [1.42, 7.307, 22.642], [3.183, 0.834, 20.967], [8.271, 2.096, 20.411], [8.425, 8.557, 24.222], [1.374, 1.224, 16.893], [3.172, 9.705, 24.644], [1.42, 2.056, 22.634], [4.922, 3.305, 24.218], [10.175, 9.704, 24.647], [10.171, 7.262, 24.6], [10.185, 10.078, 19.479], [10.173, 5.895, 23.126], [1.549, 2.244, 20.607], [1.422, 3.307, 24.22], [6.676, 0.642, 23.116], [3.172, 5.895, 23.125], [3.34, 4.738, 18.509], [8.288, 5.891, 19.118], [4.407, 8.467, 18.539], [6.726, 6.739, 16.724], [2.234, 4.136, 15.532], [4.904, 7.246, 20.429], [5.005, 2.031, 20.478], [6.673, 4.453, 24.646], [6.651, 6.285, 21.089], [10.348, 0.011, 17.168], [6.67, 8.526, 20.019], [10.2, 8.649, 20.881], [10.173, 4.452, 24.648], [3.168, 9.987, 19.234], [3.172, 4.453, 24.648], [1.606, 1.674, 12.662], [6.73, 0.239, 12.463], [6.835, 4.519, 17.855], [8.454, 8.683, 16.17], [4.046, 7.852, 14.163], [7.046, 1.523, 14.161], [2.809, 10.398, 17.104], [9.617, 0.653, 11.444], [3.515, 8.02, 16.317], [10.118, 4.84, 19.039], [10.201, 6.391, 16.928], [1.897, 3.22, 17.36], [4.757, 1.35, 16.47], [5.106, 1.214, 14.379], [1.751, 2.045, 15.009], [2.4, 3.446, 11.948], [8.64, 4.349, 16.401], [6.896, 9.533, 18.062], [5.335, 9.822, 16.42], [8.364, 0.526, 19.139], [2.906, 9.383, 10.929], [1.724, 5.923, 19.055], [1.463, 8.368, 15.83], [4.867, 0.727, 18.876]]}, "structure_after_r2SCAN": {"cell_angstrom": [10.5, 10.5, 30.0], "elements": "O Si O O O O Si O O O Si O O Si O O Si Si Si O O Si O O O Si Si O Si O O O Si O O Si Si O O Si O Si O Si O O O O Si Si O O Si O O Si O O Si O O O O O O O Si O O O Si O O O Hf O O O O O Hf O O Hf O O Hf O O O Hf O O O Hf O O O Hf O Hf O O O O O O O O O O O Hf O O Hf Hf Hf O O Hf O O Hf Hf Hf Hf Hf Hf Hf O O O Hf Hf Hf O O O O O O Hf O Po O Th O O Po O O Th Po O O Po O O O O Th O O Th O O O", "tags": "010010001011001101110100101100110100100110001000000100100001011101101111112212221112112212212112212111222112122222112122222121222111111121111212111111111111111111111111", "positions_angstrom": [[7.891, 5.193, 6.491], [9.407, 1.876, 10.382], [6.822, 0.282, 8.221], [1.609, 0.13, 8.171], [1.777, 1.213, 10.442], [0.536, 1.276, 6.05], [8.693, 3.921, 7.155], [8.406, 7.182, 8.192], [7.33, 7.768, 14.323], [0.491, 7.145, 8.084], [10.188, 4.648, 9.703], [7.861, 1.932, 10.008], [2.058, 3.404, 5.541], [9.74, 7.282, 9.131], [1.249, 5.004, 9.221], [7.138, 9.018, 10.069], [4.563, 2.6, 8.43], [8.389, 7.259, 15.432], [10.418, 5.31, 15.672], [9.733, 6.114, 10.255], [5.439, 8.671, 7.924], [9.93, 9.487, 11.337], [3.94, 5.146, 5.402], [1.858, 6.798, 5.812], [6.503, 5.442, 13.41], [4.308, 0.776, 6.101], [5.84, 3.968, 13.28], [0.89, 9.385, 11.964], [6.03, 9.64, 9.074], [7.02, 7.79, 6.018], [8.697, 8.822, 12.146], [4.66, 3.785, 14.373], [7.302, 1.797, 8.487], [9.937, 8.748, 9.86], [4.41, 7.724, 5.656], [0.564, 7.515, 6.488], [6.138, 7.012, 13.52], [9.622, 7.086, 5.86], [4.414, 2.258, 5.352], [3.851, 3.777, 10.997], [3.276, 0.385, 12.55], [1.221, 1.483, 8.974], [6.127, 2.892, 8.527], [3.434, 6.524, 6.138], [7.117, 2.927, 13.393], [3.928, 3.719, 7.475], [5.436, 10.142, 5.744], [4.317, 1.161, 7.692], [8.194, 6.815, 6.612], [3.628, 3.622, 5.886], [8.135, 2.38, 7.203], [1.232, 4.692, 14.925], [0.884, 2.815, 6.47], [3.536, 6.479, 7.748], [10.102, 1.419, 9.004], [1.424, 10.497, 6.549], [8.848, 4.271, 8.716], [2.868, 0.084, 5.813], [5.616, 8.594, 6.307], [10.101, 3.348, 10.744], [0.703, 9.109, 6.231], [5.25, 3.843, 11.778], [9.46, 6.243, 14.724], [4.773, 10.053, 9.982], [10.112, 3.799, 6.382], [3.913, 2.592, 9.89], [2.657, 6.026, 9.182], [1.507, 2.741, 7.986], [2.469, 7.44, 9.941], [6.166, 7.771, 12.081], [7.135, 9.008, 11.687], [3.627, 5.141, 10.161], [3.822, 5.547, 16.599], [2.148, 8.689, 18.766], [11.004, 0.56, 23.051], [9.256, 9.944, 22.764], [10.986, 0.958, 20.899], [7.504, 9.622, 24.576], [9.255, 7.22, 22.572], [9.252, 1.97, 22.564], [2.328, 7.294, 20.436], [7.268, 3.15, 19.93], [7.536, 1.402, 16.434], [5.753, 8.474, 24.153], [11.652, 3.56, 20.392], [9.829, 8.45, 18.558], [2.253, 8.476, 24.157], [2.253, 4.698, 22.766], [7.429, 0.822, 20.99], [5.753, 9.945, 22.761], [9.253, 3.221, 24.15], [5.622, 3.474, 17.51], [9.254, 4.695, 22.764], [5.782, 5.745, 18.884], [9.19, 7.346, 20.42], [4.005, 1.929, 24.52], [4.008, 7.18, 24.529], [11.009, 6.072, 20.753], [7.504, 5.809, 23.055], [4.092, 3.157, 19.945], [11.089, 8.338, 16.81], [2.222, 0.864, 18.966], [5.751, 4.697, 22.765], [7.5, 7.181, 24.524], [7.503, 1.929, 24.518], [9.538, 3.227, 18.918], [3.976, 8.547, 20.694], [5.75, 7.222, 22.569], [4.054, 6.035, 20.944], [5.751, 1.971, 22.564], [11.0, 1.928, 24.523], [2.253, 9.946, 22.764], [4.003, 0.56, 23.049], [2.25, 7.224, 22.574], [4.028, 0.721, 20.9], [9.041, 1.957, 20.373], [9.255, 8.474, 24.155], [2.152, 1.114, 16.84], [4.002, 9.622, 24.577], [2.25, 1.973, 22.567], [5.752, 3.221, 24.15], [11.005, 9.62, 24.58], [11.001, 7.178, 24.532], [10.993, 10.018, 19.396], [11.003, 5.811, 23.058], [2.4, 2.136, 20.543], [2.252, 3.224, 24.152], [7.505, 0.558, 23.049], [4.002, 5.812, 23.057], [4.165, 4.679, 18.524], [9.135, 5.871, 19.028], [5.212, 8.384, 18.511], [7.561, 6.689, 16.705], [3.031, 4.087, 15.497], [5.748, 7.18, 20.371], [5.812, 1.936, 20.428], [7.503, 4.37, 24.578], [7.48, 6.198, 21.016], [11.118, -0.066, 17.126], [7.488, 8.438, 19.917], [10.985, 8.615, 20.808], [11.003, 4.369, 24.58], [3.954, 9.874, 19.217], [4.001, 4.37, 24.58], [1.878, 1.69, 12.819], [6.632, -0.081, 12.314], [7.661, 4.484, 17.896], [9.231, 8.591, 15.933], [4.744, 7.263, 14.262], [7.335, 0.982, 13.934], [3.615, 10.339, 17.056], [9.61, 0.657, 11.443], [4.298, 7.965, 16.306], [10.969, 4.811, 18.928], [11.0, 6.347, 16.814], [2.738, 3.107, 17.264], [5.533, 1.313, 16.603], [5.465, 1.028, 14.477], [2.341, 1.942, 14.915], [2.694, 3.421, 12.115], [9.489, 4.254, 16.443], [7.68, 9.462, 17.944], [6.081, 9.661, 16.339], [9.165, 0.442, 19.07], [2.807, 9.491, 10.727], [2.53, 5.892, 18.951], [2.233, 8.374, 15.764], [5.693, 0.617, 18.813]]}, "run_times": ["melt and quench of 2 cells with the learned potential PET-MAD, 64 runs (168 atoms): 4,283 to 6,099 s each on 4 vCPUs (AMD EPYC).", "r²SCAN relaxation, 128 runs (168 atoms): 510 to 3,477 s each on 16 vCPUs (AMD EPYC, Intel Xeon).", "HSE06 single point, 4 runs (168 atoms): 760 to 1,526 s each on 16 vCPUs (AMD EPYC, Intel Xeon)."]}